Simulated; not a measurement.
{"formula": "RbNb(AsO4)2", "space_group": "C2/m", "property": "band gap under pressure", "method": {"name": "r²SCAN, from cells of slightly less and more volume with the shape and atoms relaxed, at 0 K", "program": "dft", "known_error": "In our tests of r²SCAN on nine mostly stiff crystals without moments, the gap's dE/d ln V was on average 1.0 eV from the measured one and its dE/dP 7 meV per GPa, though a soft crystal's error per GPa can be many times that."}, "notes": ["The remaining notes are on the crystal's structure and ground state.", "In a wide-gap oxide of Ti, V, Nb, Ta, Mo or W, the gap in r²SCAN is typically 0 to 15% below the measured edge of absorption, by our tests."], "structure": {"cell": {"a": 8.728, "b": 5.478, "c": 8.469, "beta": 94.24}, "sites": [["Rb", "2a", 0, 0, 0], ["Nb", "2c", 0, 0, 0.5], ["As", "4i", 0.3652, 0, 0.7042], ["O", "4i", 0.2198, 0, 0.5576], ["O", "4i", 0.3139, 0, 0.8847], ["O", "8j", 0.0252, 0.2525, 0.3362]], "relaxed_in": "r²SCAN", "starting_structure": "a calculated one, made by putting other elements into a structure from the Materials Project or the Crystallography Open Database and relaxing it with the learned potential PET-OMat"}, "values": {"gap_slope_with_pressure_meV_per_GPa": -82.4, "gap_slope_with_log_volume_eV": 1.62, "least_direct_gap_slope_with_log_volume_eV": 1.48, "hydrostatic_bulk_modulus_GPa": 19.7}, "ground_state": {"method": "r²SCAN", "program": "dft", "energy_above_hull_meV_per_atom": 0, "band_gap_eV": 3.0, "magnetic_order": "none"}, "notes_on_the_results": {"notes": ["With 2% less and more volume (steps of 0.02 in ln V), and the shape and atoms relaxed, the pressure changes by +0.42 and −0.37 GPa, which is a bulk modulus of 19.7 GPa. Each 1% of volume changes a by 0.33%, b by 0.02% and c by 0.62%, and the angles too.", "The r²SCAN gap changes by −31 meV when squeezed and by +34 meV when stretched, so dE/d ln V is 1.62 eV and dE/dP is −82.4 meV per GPa.", "The least direct gap changes by −28 meV when squeezed and by +31 meV when stretched, so its dE/d ln V is 1.48 eV and its dE/dP is −75.3 meV per GPa."]}, "run_times": {"this_property": ["r²SCAN relaxation in a fixed cell, 7 runs (12 atoms, 196 k-points): from 5 s (2 steps) to 23 s (6 steps) on 16 vCPUs, summing to 1.9 min.", "r²SCAN single point with band energies, 3 runs (12 atoms, 50 k-points): from 14 s (bands at 46 k-points) to 24 s (bands at 51 k-points) on 4 vCPUs (Intel Xeon), summing to 62 s.", "Together these used 35 vCPU-minutes."]}}